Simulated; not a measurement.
{"formula": "IrSe2", "space_group": "Pnma", "property": "Mössbauer parameters", "of": {"nucleus": "193Ir"}, "method": {"name": "r²SCAN", "program": "dft", "known_error": "These runs use's own PAW data, which differ from the ground state's."}, "notes": ["Spin–orbit coupling is left out, which can move the gradients at and beside Ir. In our tests it moved some heavy elements' by next to nothing, and Bi's in Bi₂Se₃ by over half.", "The remaining notes are on the crystal's structure and ground state.", "A crystal with this formula and space group has been made, but this one began from another, predicted structure, and needn't have the same arrangement of atoms."], "caution": "The crystal's structure or ground state is in some doubt; see the notes after the results.", "structure": {"cell": {"a": 12.444, "b": 3.746, "c": 5.115}, "sites": [["Ir", "4c", 0.1348, 0.25, 0.0278], ["Se", "4c", 0.3088, 0.25, 0.8066], ["Se", "4c", 0.4475, 0.25, 0.2707]], "relaxed_in": "r²SCAN", "starting_structure": "a calculated one from the Alexandria database"}, "values": {"sites": {"Ir": {"isomer_shift_mm_per_s": -0.54, "quadrupole_splitting_mm_per_s": 1.87, "Vzz_1e21_V_per_m2": 11.3, "asymmetry": 0.68, "Vzz_axis": "at 39° to its shortest bond (to Se)"}}}, "ground_state": {"method": "r²SCAN", "program": "dft", "energy_above_hull_meV_per_atom": 33, "magnetic_order": "none"}, "notes_on_the_results": {"notes": ["The parameters are for atoms at rest. Velocities are for the γ ray of 73 keV. The splitting has the sign of eQVzz, for the ground level's tabulated quadrupole moment Q of +751 mb (Stone, IAEA, INDC(NDS)-0833, 2021).", "By Löwdin's projections in the DFT code, Ir's d orbitals hold 7.91 electrons, and dxy + dx²−y² − (dxz + dyz)/2 − dz² is +0.01, with z along the axis of Vzz. These counts move charge from anions to cations, so they compare only between sites with like neighbours, and to about 0.03 electron. A positive imbalance makes Vzz more positive, but uneven p orbitals, which aren't counted, often outweigh it.", "The isomer shift is against Ir metal, from the density at the nucleus by a straight line that is fitted to the measured shifts of 7 sites. So few sites make the known error itself unsure, and five of them are complex ions, which we calculated in salts of our own choice.", "The remaining notes are on the crystal's structure and ground state.", "The crystal lies 33 meV per atom above another structure of this formula, a measured one (COD 9009096) in space group Pnma too but with its atoms arranged differently."]}, "run_times": {"this_property": ["r²SCAN single point with electric field gradients (12 atoms, 800 k-points): 2.0 min on 4 vCPUs (Intel Xeon).", "r²SCAN single point with electric field gradients on a coarser k-mesh as a check (12 atoms, 360 k-points): 31 s on 4 vCPUs (Intel Xeon).", "r²SCAN single point (12 atoms, 360 k-points): 49 s on 4 vCPUs (AMD EPYC).", "Together these used 13 vCPU-minutes."]}}